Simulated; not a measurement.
{"formula": "Ca3Fe2N4", "space_group": "Imm2", "property": "magnetic ground state among collinear orders", "method": {"name": "r²SCAN", "program": "dft", "known_error": "On insulators without a U in our tests, it told rightly whether a magnet has a net moment or is an antiferromagnet in 124 of 135, missed measured ordered moments by 0.4 μB on average, and gave an order to 9 of 22 that really have none. Its competing phases and elements may have used one too. Put on one zero, their energies agreed within 0.13 meV per atom in nine of ten, but about one magnetic run in fifty ended in another state."}, "notes": ["The moments are spins alone, and a site's is that within a sphere whose radius is about 0.4 of its atom's shortest bond.", "A label such as N3 counts that element's sites, in the structure's order."], "caution": "Some of these results are doubtful; see the notes after them.", "values": {"magnetic_order": "antiferromagnetic", "kind_of_order_is_decided_in_this_method": true, "net_moment_μB_per_formula_unit": 0.0, "site_moments_μB": {"Fe": [1.78, -1.78], "N3": [0.05, -0.05]}, "list_of_orders": [{"order": "the ground state's order (spins opposed in all of the Fe–Fe pairs at 2.37 Å, half at 4.71 Å, all at 4.82 Å and all at 5.91 Å)", "energy_meV_per_magnetic_atom": -272}, {"order": "spins opposed in all of the Fe–Fe pairs at 2.37 Å, half at 4.71 Å, all at 4.82 Å and none at 5.91 Å", "energy_meV_per_magnetic_atom": -272}, {"order": "spins opposed in all of the Fe–Fe pairs at 2.37 Å, none at 4.71 Å, none at 4.82 Å and none at 5.91 Å", "energy_meV_per_magnetic_atom": -271}, {"order": "spins opposed in all of the Fe–Fe pairs at 2.37 Å, half at 4.71 Å, none at 4.82 Å and all at 5.91 Å", "energy_meV_per_magnetic_atom": -268}, {"order": "parallel spins", "energy_meV_per_magnetic_atom": 0}]}, "structure": {"cell": {"a": 4.822, "b": 10.27, "c": 5.906}, "sites": [["Ca", "2a", 0, 0, 0], ["Ca", "4d", 0, 0.3124, 0.2837], ["Fe", "4d", 0, 0.3846, 0.806], ["N", "2b", 0, 0.5, 0.0287], ["N", "2b", 0, 0.5, 0.5681], ["N", "4d", 0, 0.2211, 0.87]], "relaxed_in": "r²SCAN", "starting_structure": "a calculated one from the Materials Project"}, "ground_state": {"method": "r²SCAN", "program": "dft", "energy_above_hull_meV_per_atom": 88}, "notes_on_the_results": {"notes": ["By their coarse meshes of k-points, the list's energies can be several meV off.", "Spins are opposed in all of the Fe–Fe pairs at 2.37 Å.", "This is the lowest state found from 24 collinear starts. The list's distances and energies, per Fe, are from rougher runs with fewer k-points, on one structure close to the final one. With the two compared states relaxed and with the full k-points, this state lies 261 meV per Fe below parallel spins. The list leaves out further states, from −267 up. In the list, the state at 0 is a metal.", "Without a U, the gap in r²SCAN of a compound with moments on an open d shell can be several times too narrow."]}}